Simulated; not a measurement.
{"formula": "Ir3CuZn4", "space_group": "I4/mmm", "property": "relaxed structure and formation energy", "method": {"name": "r²SCAN", "program": "our DFT code", "known_error": "On alloys and other crystals with few anions or none in our tests, it missed measured formation enthalpies by 0.05 eV per atom and volumes by 1.5% on average. Its competing phases and elements may have used any of our builds. Put on one zero, their energies agreed within 0.13 meV per atom in nine of ten, but about one magnetic run in fifty ended in another state."}, "notes": ["A learned potential took the relaxation's first steps, and DFT finished it. No distortion of lower symmetry was looked for, except any that an order of spins or orbitals brings, so the crystal may be unstable against one.", "The values with spin–orbit coupling rest on a further run, with no atom moved. All the others leave it out. In our tests on six compounds, our DFT code and VASP differed by 0.01 eV per atom on average in the coupling's effect on the formation energy.", "The hull is built from a list of measured and predicted phases of these elements, in the same method. Most of those were relaxed by a learned potential and then loosely by DFT, which in a few left the potential's cell as it was.", "In our tests the cohesive energies of 22 transition metals missed by 0.4 eV per atom on average, and a compound carries its elements' errors in proportion.", "The states at the Fermi level are averaged over about 0.1 eV.", "A label such as Ir1 counts that element's sites, in the structure's order.", "The formation energy is relative to fcc Ir, fcc Cu and hcp Zn.", "Our list of phases has no other structure of this formula, so none was compared."], "structure": {"cell": {"a": 4.229, "c": 11.903}, "sites": [["Ir", "2a", 0, 0, 0], ["Ir", "4e", 0, 0, 0.2485], ["Cu", "2b", 0, 0, 0.5], ["Zn", "8g", 0, 0.5, 0.1244]], "relaxed_in": "r²SCAN", "before_relaxation": {"source": "a calculated one from the Alexandria database", "space_group": "I4/mmm", "cell": {"a": 4.271, "c": 12.115}, "sites": [["Ir", "2a", 0, 0, 0], ["Ir", "4e", 0, 0, 0.2481], ["Cu", "2b", 0, 0, 0.5], ["Zn", "8g", 0, 0.5, 0.1243]]}}, "values": {"formation_energy_eV_per_atom": -0.208, "energy_above_hull_meV_per_atom": 27, "cohesive_energy_eV_per_atom": 4.1, "band_gap_eV": 0.0, "states_at_fermi_level_per_eV_per_atom": 0.32, "unenhanced_sommerfeld_coefficient_mJ_per_K2_per_mol_of_atoms": 0.74, "density_g_per_cm3": 14.06, "volume_Å3_per_atom": 13.31, "magnetic_order": "none", "formation_energy_with_spin_orbit_eV_per_atom": -0.194, "band_gap_with_spin_orbit_eV": 0.0, "states_at_fermi_level_with_spin_orbit_per_eV_per_atom": 0.36, "dimensions_of_bonding": 3, "is_polar": false, "nearest_neighbours_Å": {"Cu–Zn": 2.58, "Ir–Zn": 2.58}, "neighbours": {"Ir1": "8 Zn at 2.58 Å, 2 Ir at 2.96 Å and 4 Cu at 2.99 Å", "Ir2": "8 Zn (4 at 2.58 and 4 at 2.60 Å), 5 Ir (1 at 2.96 and 4 at 2.99 Å) and 1 Cu at 2.99 Å", "Cu": "8 Zn at 2.58 Å and 6 Ir at 2.99 Å", "Zn": "6 Ir (4 at 2.58 and 2 at 2.60 Å), 2 Cu at 2.58 Å and 6 Zn (1 at 2.96 and 5 at 2.99 Å)"}, "lowest_mixture_of_other_formulas": [{"formula": "IrZn", "space_group": "C2/m", "share_of_atoms": 0.5, "formation_energy_eV_per_atom": -0.24, "structure_is_from": "OQMD"}, {"formula": "IrCuZn2", "space_group": "P4/mmm", "share_of_atoms": 0.5, "formation_energy_eV_per_atom": -0.231, "structure_is_from": "Alexandria"}], "energy_above_that_mixture_meV_per_atom": 27}, "notes_on_the_results": {"notes": ["No lower state came from starting with parallel spins."]}, "run_times": {"relaxation_and_ground_state": ["The learned potential PET-MAD, first guess at the structure, which DFT may not use (8 atoms): 9 s on 4 vCPUs (Intel Xeon).", "Our DFT code, r²SCAN single point, 5 runs (8 atoms): from 6 s (288 k-points, light settings) to 13 s (864 k-points) on 4 vCPUs (Intel Xeon), summing to 44 s.", "Our DFT code, r²SCAN relaxation (8 atoms, 400 k-points, 5 steps): 11 s on 4 vCPUs (Intel Xeon).", "Our DFT code, r²SCAN single point with band energies (8 atoms, 400 k-points, bands at 184 k-points): 32 s on 4 vCPUs (Intel Xeon).", "Our DFT code, r²SCAN single point with density of states (8 atoms, 243 k-points, 1,944-point k-mesh for the density of states): 17 s on 4 vCPUs (Intel Xeon).", "Our DFT code, r²SCAN+SOC single point with density of states (8 atoms, 243 k-points, 1,944-point k-mesh for the density of states): 22 s on 16 vCPUs (Intel Xeon).", "Together these used 13 vCPU-minutes."]}}